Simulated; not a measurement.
{"formula": "SrCuZn2Ga", "space_group": "Imm2", "property": "plasma frequency and Fermi velocity", "method": {"name": "r²SCAN", "program": "The DFT code and BoltzTraP2 26.3.1", "known_error": "In our tests on 28 metals, its plasma frequencies missed the measured ones by 13% in the median and were mostly too high, most of all in the magnets Fe and FeSn, at 1.7 and 2.6 times the measured."}, "notes": ["BoltzTraP2 interpolated the bands from 787 irreducible k-points. The sums over the Fermi surface are at 300 K, without spin–orbit coupling. The plasma frequency is Drude's, unscreened. All electrons are taken to have one mean free path λ, which isn't calculated. Correlations that make electrons heavier are left out."], "values": {"plasma_frequency_eV": 5.71, "rms_fermi_velocity_1e5_m_per_s": 7.17, "resistivity_times_mean_free_path_1e-16_ohm_m2": 11.7, "lowest_plasma_frequency_eV": 4.94, "highest_plasma_frequency_eV": 6.08, "resistivity_times_mean_free_path_along_best_axis_1e-16_ohm_m2": 9.96, "resistivity_times_mean_free_path_along_worst_axis_1e-16_ohm_m2": 17.3}, "structure": {"cell": {"a": 4.288, "b": 4.296, "c": 10.532}, "sites": [["Sr", "2a", 0, 0, 0], ["Cu", "2a", 0, 0, 0.3748], ["Zn", "2a", 0, 0, 0.6157], ["Zn", "2b", 0, 0.5, 0.2538], ["Ga", "2b", 0, 0.5, 0.756]], "relaxed_in": "r²SCAN", "starting_structure": "a calculated one from the Alexandria database"}, "ground_state": {"method": "r²SCAN", "program": "dft", "energy_above_hull_meV_per_atom": 67, "magnetic_order": "none"}, "notes_on_the_results": {"notes": ["The plasma frequency is 6.08 eV along a, 6.04 along b and 4.94 along c, with a root mean square of 5.71. On their own k-mesh, these sums have 0.47 states per eV and atom at the Fermi level.", "The resistivity times λ is 9.96 × 10⁻¹⁶ Ω m² along b, 10.2 along a and 17.3 along c, with a harmonic mean of 11.7."]}, "run_times": {"this_property": ["r²SCAN single point with band energies, 4 runs (5 atoms, 480 k-points): from 23 s (bands at 152 k-points) to 37 s (bands at 320 k-points) on 4 vCPUs (AMD EPYC), summing to 1.9 min.", "r²SCAN single point with band energies (5 atoms, 480 k-points, bands at 787 k-points): 12 s on 16 vCPUs (AMD EPYC).", "BoltzTraP2, band interpolation and Boltzmann transport, 3 runs (5 atoms, 4 bands): from 12 s (152 irreducible k-points) to 13 s (320 irreducible k-points) on 4 vCPUs (AMD EPYC), summing to 37 s.", "Together these used 13 vCPU-minutes."]}}